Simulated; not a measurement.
{"formula": "Ba2CeMoO6", "space_group": "I4/m", "property": "relaxed structure and formation energy", "method": {"name": "r²SCAN+U (U = 1 eV on Ce and 2.7 eV on Mo)", "program": "dft", "known_error": "On oxides and halides of Ce and uranium in our tests, it missed measured formation enthalpies by 0.04 eV per atom on average."}, "notes": ["The hull is built from a list of measured and predicted phases of these elements, in the same method. Most of those were relaxed by a learned potential and then loosely by DFT, which in a few left the potential's cell as it was.", "The energies of the metals with a U, and of O₂, F₂ and Cl₂, each have a shift that is fitted to measured formation enthalpies.", "A label such as O1 counts that element's sites, in the structure's order.", "The formation energy is relative to bcc Ba, Ce's fitted energy, Mo's fitted energy and O₂'s fitted energy.", "Its gap is called direct or indirect in the zone of the magnetic cell, which is twice as large as the crystal's primitive cell and folds its bands.", "The gap in r²SCAN+U may be too narrow, but a U on Mo or W can also open a gap in a crystal that is really a metal.", "r²SCAN+U can choose the wrong magnetic order, or give one to a crystal that really has none."], "caution": "Some of these results are doubtful; see the notes after them.", "values": {"formation_energy_eV_per_atom": -3.056, "energy_above_hull_meV_per_atom": 8, "band_gap_eV": 1.2, "gap_is_direct": false, "least_direct_gap_eV": 1.22, "density_g_per_cm3": 6.54, "volume_Å3_per_atom": 15.41, "magnetic_order": "antiferromagnetic", "kind_of_order_is_decided_in_this_method": true, "net_moment_μB_per_formula_unit": 0.0, "dimensions_of_bonding": 3, "is_polar": false, "nearest_neighbours_Å": {"Mo–O": 2.01, "Ce–O": 2.21, "Ba–O": 2.83}, "neighbours": {"Ba": "12 O (4 at 2.83, 4 at 2.99 and 4 at 3.23 Å) [BaO₁₂ cuboctahedron]", "Ce": "6 O (2 at 2.21 and 4 at 2.25 Å) [CeO₆ octahedron]", "Mo": "6 O (4 at 2.01 and 2 at 2.11 Å) [MoO₆ octahedron]", "O1": "1 Mo at 2.11 Å, 1 Ce at 2.21 Å and 4 Ba at 2.99 Å", "O2": "1 Mo at 2.01 Å, 1 Ce at 2.25 Å and 4 Ba (2 at 2.83 and 2 at 3.23 Å)"}, "shortest_distances_of_other_pairs_Å": {"Ba–Ce": 3.69, "Ba–Mo": 3.69}, "lowest_mixture_of_other_formulas": [{"formula": "BaCeO3", "space_group": "Pnma", "share_of_atoms": 0.5, "formation_energy_eV_per_atom": -3.486, "structure_is_from": "the Materials Project"}, {"formula": "BaMoO3", "space_group": "P4/mmm", "share_of_atoms": 0.5, "formation_energy_eV_per_atom": -2.641, "structure_is_by_analogy": true}], "energy_above_that_mixture_meV_per_atom": 8}, "structure": {"cell": {"a": 5.975, "c": 8.633}, "sites": [["Ba", "4d", 0, 0.5, 0.25], ["Ce", "2a", 0, 0, 0], ["Mo", "2b", 0, 0, 0.5], ["O", "4e", 0, 0, 0.2561], ["O", "8h", 0.2298, 0.2988, 0]], "relaxed_in": "r²SCAN+U (U = 1 eV on Ce and 2.7 eV on Mo)", "before_relaxation": {"source": "a calculated one, made by putting other elements into a structure from the Materials Project or the Crystallography Open Database and relaxing it with the learned potential PET-OMat", "space_group": "P-1", "cell": {"a": 6.039, "b": 6.042, "c": 6.085, "alpha": 119.74, "beta": 119.6, "gamma": 90.02}, "sites": [["Ba", "2i", 0.2507, 0.7508, 0.4999], ["Ce", "1a", 0, 0, 0], ["Mo", "1e", 0.5, 0.5, 0], ["O", "2i", 0.2271, 0.6991, 0.9872], ["O", "2i", 0.2584, 0.244, 0.5099], ["O", "2i", 0.2981, 0.2373, 0.0077]]}}, "notes_on_the_results": {"notes": ["DFT reaches this structure both by itself and after a learned potential has taken the relaxation's first steps. No distortion of lower symmetry was looked for, except any that an order of spins or orbitals brings, so the crystal may be unstable against one.", "The crystal's relaxation began in space group P-1 with 10 atoms in the primitive cell, and ended within 0.03 Å of the higher symmetry of space group I4/m.", "Through its 12 O, Ba shares faces with 6 Ba, 4 Ce and 4 Mo, and corners with 12 Ba. Through its 6 O, Ce shares faces with 8 Ba, and corners with 6 Mo. Through its 6 O, Mo shares faces with 8 Ba, and corners with 6 Ce.", "Another structure of this formula, one built by analogy with a form of Ba₂GdMoO₆, in space group P-1, is level with the crystal, and has nearly the same volume.", "The relaxed crystal is itself among the listed phases, one built by analogy with a form of Ba₂NdMoO₆.", "Occupations of the f and d shells' natural orbitals, out of 1 for each spin, with U = 1 eV on Ce and 2.7 eV on Mo: Ce, majority 0.13, 0.09 × 3, 0.04 × 2, 0.00 and minority 0.10 × 3, 0.05 × 2, 0.04, 0.00; Mo, majority 0.95 × 2, 0.38, 0.34, 0.27 and minority 0.34, 0.32, 0.22, 0.17 × 2.", "The electrons with a U may settle in several states, and this is the lowest that a search found in this cell."]}, "run_times": {"relaxation_and_ground_state": ["r²SCAN+U single point, 11 runs (10 atoms): from 20 s (80 k-points, light settings) to 1.7 min (4×4×4 k-mesh, spin-polarised) on 4 vCPUs (Intel Xeon), summing to 11 min.", "r²SCAN+U single point, 7 runs (spin-polarised): from 16 s (20 atoms, 45 k-points, light settings) to 36 s (20 atoms, 40 k-points, light settings) on 16 vCPUs, summing to 2.7 min.", "r²SCAN+U search for the lowest filling of the orbitals, 3 runs (spin-polarised, light settings): from 21 s (20 atoms, 8 k-points) to 2.4 min (10 atoms, 3×3×3 k-mesh) on 4 vCPUs (Intel Xeon), summing to 4.8 min.", "r²SCAN+U relaxation, 5 runs (spin-polarised): from 34 s (10 atoms, 252 k-points, 2 steps) to 5.4 min (10 atoms, 5×5×5 k-mesh, 18 steps) on 16 vCPUs, summing to 13 min.", "r²SCAN+U single point with band energies, 3 runs (20 atoms, 126 k-points, spin-polarised): from 44 s (bands at 81 k-points) to 86 s (bands at 15 k-points) on 16 vCPUs, summing to 3.1 min.", "Together these used 6.1 vCPU-hours."]}}